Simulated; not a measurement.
{"subject": "A step of wet etching: the Si–Si bond of Si(OH)₃–SiH₃, attacked in water by Cl₂, as an oxidant, with 3 further water molecules", "context": "The cluster is a free molecule that stands for one site of silicon, with no lattice to hold it. The etchant is met in HCl with an oxidant. Clusters and etchants are crossed systematically, so this needn't be a workable etch, and one step's rate isn't a film's etch rate.", "cluster_smiles": "O[Si:1](O)(O)[SiH3:2]", "etchant_smiles": "[Cl:3][Cl:4]", "numbered_atoms": "1 is the centre, 2 leaves it, and 3 or an atom like it attacks, and parts from 4. Protons on N, O, S and halogens are free to move, so the names are of the starting forms.", "total_charge": 0, "method": {"search": "A learned potential (OrbMol-v2), with a correction for the solvent that we fitted to DFT, searched at random for the complexes, intermediates and saddles, with protons passing directly or by way of the other molecules. It kept only paths on which the named etchant breaks the named bond, though a water may bind the centre too, and which leave the cluster's other bonds whole. So an attack by another of the molecules, on another bond or on a capping group may be faster. Most of that search ran on a quicker network that we taught to copy the potential, which then refined the lowest. All structures are closed shells, so no path by way of radicals, or of the solid's own electrons and holes, was searched.", "structures_and_vibrations": "B3LYP-D4 in PySCF, in a C-PCM continuum of water with SMD's radii (but at least 2 Å for metals), then converged the lowest candidates, followed each saddle downhill to both its ends by relaxations in short steps, and gave the vibrations, by differences of its forces. Its basis is def2-SVP on H to F, and def2-TZVP on heavier atoms without the main groups' f functions, with diffuse functions on N, chalcogens and halogens. Every structure, vibration and energy here is from DFT or beyond. ", "energies": "Final energies are single points by PySCF, in the def2-TZVPD basis with density fitting, in SMD's continuum of water at 25 °C, with SMD18's radii for Br and I and at least 2 Å for each metal. Elements past Kr have def2's scalar-relativistic core potentials, and there is no other relativity, no spin–orbit coupling and no counterpoise correction. The second continuum is C-PCM, with 1.2 times the van der Waals radii (1.32 Å for H, and at least 2.4 Å for metals) and no surface tensions. The values in a vacuum are on the same structures. There most ions with two or more negative charges don't bind their last electrons, which only the basis holds in. CCSD(T) is a composite estimate of its basis limit in a vacuum, with ωB97M-V's solvation energy added: Hartree–Fock in quadruple zeta, MP2's correlation extrapolated from triple and quadruple zeta (both by PySCF), and Psi4's DLPNO-CCSD(T) less its local MP2 in triple zeta, with its normal cut-offs, but for a tight one on pairs and looser ones on triples. The bases are jun-cc-pV(n+d)Z for H, B to F and Al to Cl, cc-pwCVnZ for the d block, and aug-cc-pwCVnZ less its highest diffuse shell for the heavier p block, with core potentials from Cu on. The d block's outer cores and the heavier p block's d shells are correlated, and other cores are frozen. On 14 small reactions of ours, the local approximation was 0.014 eV (0.6% of their mean size) from canonical CCSD(T) on average, and at most 0.04 eV (3%), and bound every complex a little too weakly.", "charges_and_bond_orders": "Charges, Wiberg's bond orders (both in intrinsic atomic orbitals) and frontier levels are ωB97M-V's in SMD. Atoms are numbered by their lines in that point's own structure, and angles are in degrees.", "free_energies": "A free energy adds to each method's energy the zero-point and thermal terms of a rigid rotor and harmonic oscillator, with Grimme's free-rotor entropy for soft modes, at 1 mol/L. Each state is the lowest arrangement that was found for it, with no symmetry number or entropy of conformers, so values are for one bond. Changes of conformer and of hydrogen bonds, the moves of protons away from an intermediate's centre or within the reactants' and products' complexes, and a metal's uptake of water are all taken to be fast.", "barriers_and_rates": "The barrier is the largest rise in free energy along the path, from the separate reactants, their complex, or any intermediate that is reached before that rise's top. B3LYP-D4, with estimated thermal terms, judges which minima off the path are so reached. But where such a minimum seemed deep enough to raise the barrier, and its way in lay within about 30 kJ/mol of that top, ωB97M-V at 25 °C settles it for all methods. Every method's barrier is along the path that is lowest by ωB97M-V, which needn't be its own lowest. Rates are Eyring's, with no tunnelling or recrossing. The continuum is that of pure water at 25 °C at every temperature, which is a rough stand-in for a hot or concentrated bath, and its own entropy is counted in the energy. Bringing molecules together costs a gas's entropy here, so a barrier from the separate reactants probably grows too fast with temperature, by roughly 15 kJ/mol in 100 K, and these rates give no reliable activation energy."}, "known_errors": "These calculations missed their check against measurements, in every method. On 31 measured rates of molecules in water, ωB97M-V's barriers are 13 kJ/mol (17%) off on average, which is over a hundredfold in rate. It orders 49 of 53 clearly different pairs of molecules' rates rightly, but its differences are about as far off as the measured ones are large. Against 19 etch rates of Si, Ge and their compounds, each taken as one site's barrier, it's 27 kJ/mol (30%) off, and orders only 16 of 21 clear pairs rightly, so it doesn't predict selectivities. Its 22 activation energies are 30 kJ/mol (51%) too low on average. No molecule tested an oxidation, fluoride's attack on Si, or any bond of Si or Ge but Si–O, and nothing tested HfO₂, ZrO₂, a low-k film or any III–V compound but AlN. For Si–Si and Si–H bonds, ωB97M-V's barriers are 4 kJ/mol (5%) off on average against five etch rates of silicon, in baths with no oxidant. The products' complex is the lowest oxidised form that was found, which may lie further steps beyond the last saddle. In our own tests, three new searches in place of the one, with an earlier and less thorough way of following them up, moved 102 barriers by 4 kJ/mol (6%) on average, 13 of them by over 10, and by at most 26. Converging and vibrating the structures again in a triple-zeta basis on every atom moved 21 smaller cases' barriers by 1.2 kJ/mol (1.4%) on average, and by at most 4. The forces leave out the grid's response. Adding it, on a finer grid, moved 34 structures' free energies by 0.3 kJ/mol on average (0.4% of a typical barrier), and by at most 3.", "separate_reactants": {"about": "The zero of every level is the cluster alone at 1 mol/L, and the etchant together with its waters at 1 mol/L, each in the continuum.", "cluster": {"centre": "Si2", "centre's_charge": 1.56, "centre's_neighbours": [{"atoms": "Si2–Si5", "group": "SiH₃, which leaves", "length_ang": 2.341, "bond_order": 0.9, "charge": 0.3}, {"atoms": "Si2–O1", "group": "OH", "length_ang": 1.649, "bond_order": 0.74, "charge": -0.91, "hydrogen_bonds_accepted": 0, "angle_from_the_leaving_atom": 114}, {"atoms": "Si2–O3", "group": "OH", "length_ang": 1.648, "bond_order": 0.76, "charge": -0.91, "hydrogen_bonds_accepted": 0, "angle_from_the_leaving_atom": 105}, {"atoms": "Si2–O4", "group": "OH", "length_ang": 1.649, "bond_order": 0.74, "charge": -0.91, "hydrogen_bonds_accepted": 0, "angle_from_the_leaving_atom": 114}], "highest_filled_eV": -10.131, "lowest_empty_eV": 0.69}, "etchant_with_its_waters": {"molecules": "Cl₂ + 3 H₂O", "highest_filled_eV": -10.722, "imaginary_modes_counted_as_real_per_cm": ["30i"]}}, "mechanism": "oxidation in one step", "lowest_path_found": [{"point": "the reactants' complex", "molecules": "Si₂H₆O₃ + Cl₂ + 3 H₂O", "free_energy_at_25_C_kJ_per_mol": {"ωB97M-V": 19.4, "PBE0-D3(BJ)": 17.4, "r²SCAN-D4": 20.1, "LC-ωPBE-D3(BJ)": 19.6, "CCSD(T)": 20.0, "ωB97M-V in C-PCM": 16.6}, "energy_without_thermal_terms_by_ωB97M-V_kJ_per_mol": -44.9, "centre": "Si2", "centre's_charge": 1.51, "centre's_neighbours": [{"atoms": "Si2–Si5", "group": "SiH₃, which leaves", "length_ang": 2.341, "bond_order": 0.92, "charge": 0.32}, {"atoms": "Si2–O1", "group": "OH", "length_ang": 1.668, "bond_order": 0.69, "charge": -0.89, "hydrogen_bonds_accepted": 1, "angle_from_the_leaving_atom": 112}, {"atoms": "Si2–O3", "group": "OH", "length_ang": 1.636, "bond_order": 0.79, "charge": -0.93, "hydrogen_bonds_accepted": 0, "angle_from_the_leaving_atom": 109}, {"atoms": "Si2–O4", "group": "OH", "length_ang": 1.65, "bond_order": 0.75, "charge": -0.91, "hydrogen_bonds_accepted": 0, "angle_from_the_leaving_atom": 109}]}, {"point": "saddle 1", "what": "Between the two ends of its descents, Si2–Cl7 forms, Si5–Cl7 forms, Si2–Si5 breaks and Cl6–Cl7 breaks.", "unstable_mode_per_cm": "215i", "that_mode_mostly_changes": ["Si5–Cl7", "Cl6–Cl7", "Si2–Si5", "Si2–Cl7"], "free_energy_at_25_C_kJ_per_mol": {"ωB97M-V": 84.5, "PBE0-D3(BJ)": 59.5, "r²SCAN-D4": 44.2, "LC-ωPBE-D3(BJ)": 97.3, "CCSD(T)": 85.0, "ωB97M-V in C-PCM": 85.1}, "energy_without_thermal_terms_by_ωB97M-V_kJ_per_mol": 20.1, "centre": "Si2", "centre's_charge": 1.62, "centre's_neighbours": [{"atoms": "Si2–Si5", "group": "SiH₃(Cl), which leaves", "length_ang": 2.538, "bond_order": 0.64, "charge": 0.29}, {"atoms": "Si2–O1", "group": "OH", "length_ang": 1.617, "bond_order": 0.79, "charge": -0.93, "hydrogen_bonds_accepted": 0, "angle_from_the_leaving_atom": 103}, {"atoms": "Si2–O3", "group": "OH", "length_ang": 1.64, "bond_order": 0.75, "charge": -0.9, "hydrogen_bonds_accepted": 0, "angle_from_the_leaving_atom": 97}, {"atoms": "Si2–O4", "group": "OH", "length_ang": 1.615, "bond_order": 0.8, "charge": -0.93, "hydrogen_bonds_accepted": 0, "angle_from_the_leaving_atom": 124}, {"atoms": "Si2–Cl7", "group": "Cl(Cl)(Si)", "length_ang": 2.978, "bond_order": 0.12, "charge": 0.02, "hydrogen_bonds_accepted": 0, "angle_from_the_leaving_atom": 58}], "other_changing_bonds": [{"atoms": "Si5–Cl7", "length_ang": 2.686, "bond_order": 0.23}, {"atoms": "Cl6–Cl7", "length_ang": 2.197, "bond_order": 0.72}]}, {"point": "the products' complex", "molecules": "Si₂H₅O₃Cl + Cl⁻ + H₃O⁺ + 2 H₂O", "free_energy_at_25_C_kJ_per_mol": {"ωB97M-V": -406.0, "PBE0-D3(BJ)": -393.2, "r²SCAN-D4": -400.8, "LC-ωPBE-D3(BJ)": -406.7, "CCSD(T)": -400.9, "ωB97M-V in C-PCM": -409.5}, "energy_without_thermal_terms_by_ωB97M-V_kJ_per_mol": -480.1, "centre": "Si2", "centre's_charge": 1.79, "centre's_neighbours": [{"atoms": "Si2–Si5", "group": "SiH₃(O), which leaves", "length_ang": 3.164, "bond_order": 0, "charge": 1.05}, {"atoms": "Si2–O1", "group": "O(Si)", "length_ang": 1.605, "bond_order": 0.75, "charge": -1.01, "hydrogen_bonds_accepted": 0}, {"atoms": "Si2–O3", "group": "OH", "length_ang": 1.617, "bond_order": 0.77, "charge": -0.9, "hydrogen_bonds_accepted": 1}, {"atoms": "Si2–O4", "group": "OH", "length_ang": 1.634, "bond_order": 0.73, "charge": -0.88, "hydrogen_bonds_accepted": 1}, {"atoms": "Si2–Cl7", "group": "Cl", "length_ang": 2.07, "bond_order": 0.84, "charge": -0.37, "hydrogen_bonds_accepted": 0}]}], "barrier": {"at_25_C_kJ_per_mol": {"ωB97M-V": 84.5, "PBE0-D3(BJ)": 59.5, "r²SCAN-D4": 44.2, "LC-ωPBE-D3(BJ)": 97.3, "CCSD(T)": 85.0, "ωB97M-V in C-PCM": 85.1}, "range_over_the_methods_kJ_per_mol": 53.1, "that_range_as_percent_of_ωB97M-V's_barrier": 63, "by_ωB97M-V_it_runs": "from the separate reactants to saddle 1", "its_parts_by_ωB97M-V_kJ_per_mol": {"energy_in_a_vacuum": 13.5, "the_continuum": 6.6, "zero_point_energy": 8.5, "thermal_enthalpy": -2.2, "minus_T_times_entropy": 58.1}, "the_same_rise_by_the_structures'_B3LYP-D4_kJ_per_mol": 62.7}, "rates": [{"celsius": 25, "barrier_by_ωB97M-V_kJ_per_mol": 84.5, "log10_of_the_rate_per_second_with_1_mol_per_L_of_etchant": {"ωB97M-V": -2.0, "PBE0-D3(BJ)": 2.4, "r²SCAN-D4": 5.0, "LC-ωPBE-D3(BJ)": -4.3, "CCSD(T)": -2.1, "ωB97M-V in C-PCM": -2.1}, "log10_of_the_dilute_rate_constant_from_the_separate_reactants_by_ωB97M-V_L_per_mol_s": -2.0}, {"celsius": 80, "barrier_by_ωB97M-V_kJ_per_mol": 95.6, "log10_of_the_rate_per_second_with_1_mol_per_L_of_etchant": {"ωB97M-V": -1.3, "PBE0-D3(BJ)": 2.4, "r²SCAN-D4": 4.7, "LC-ωPBE-D3(BJ)": -3.2, "CCSD(T)": -1.3, "ωB97M-V in C-PCM": -1.4}}], "net_reaction": {"about": "That bond's reaction with the neutral reagent, between separate molecules in the continuum with no explicit water, each at 1 mol/L but for water, which is pure. The path's own products may differ from these, as by taking up water. Against eight measured equilibria, ωB97M-V's net reactions are 28 kJ/mol (109%) too favourable for the four in which HF replaces a borate's OH, and 6 (47%) off on average for the rest.", "smiles": "ClCl + O[Si](O)(O)[SiH3] >> O[Si](O)(O)Cl + [SiH3]Cl", "free_energy_at_25_C_kJ_per_mol": {"ωB97M-V": -391.3, "PBE0-D3(BJ)": -375.4, "r²SCAN-D4": -388.1, "LC-ωPBE-D3(BJ)": -387.7, "CCSD(T)": -389.5, "ωB97M-V in C-PCM": -389.5}, "energy_without_thermal_terms_by_ωB97M-V_kJ_per_mol": -392.3}, "starts_in_the_search": 7447, "series": ["Si–SiH₃, with OH or SiH₃ on the centre, in which what changes is the number of SiH₃ groups on the centre", "Si–SiH₃, with H or OH on the centre, in which what changes is the number of OH groups on the centre", "Si–SiH₃, with OH or F on the centre, in which what changes is the number of F groups on the centre", "M(OH)₃–M′H₃, in which what changes is the elements M and M′", "Si(OH)₃ bound to a larger piece of Si or SiGe, in which what changes is the group that leaves", "Si(OH)₃ bound to a substituted Si, in which what changes is the group that leaves", "Si(OH)₃ bound to a dopant, in which what changes is the group that leaves", "Si(OH)₃–SiH₃ with each etchant"], "structures_ang": {"the separate cluster": ["O -1.732 -1.015 0.006", "Si -0.203 -0.495 -0.323", "O 0.936 -1.598 0.124", "O -0.298 -0.325 -1.960", "Si 0.374 1.481 0.791", "H -1.951 -1.254 0.920", "H 0.886 -2.505 -0.220", "H 0.492 -0.037 -2.441", "H 0.319 1.281 2.263", "H -0.574 2.564 0.421", "H 1.750 1.904 0.418"], "the reactants' complex": ["O -0.052 -1.765 0.655", "Si -0.783 -0.267 0.622", "O -1.212 -0.033 -0.940", "O 0.294 0.864 1.154", "Si -2.692 -0.180 1.973", "Cl -0.755 3.134 1.611", "Cl -1.630 4.964 1.988", "O 1.447 -2.572 -1.574", "O 1.003 -0.077 -2.524", "O 2.207 1.470 -0.592", "H 0.357 -2.060 1.484", "H -0.491 -0.011 -1.621", "H 1.061 1.104 0.553", "H -3.514 1.015 1.653", "H -2.299 -0.122 3.406", "H -3.516 -1.398 1.756", "H 1.899 0.958 -1.379", "H 0.960 -2.376 -0.742", "H 2.357 -2.754 -1.296", "H 1.261 -1.016 -2.330", "H 1.022 0.025 -3.488", "H 3.074 1.097 -0.370"], "saddle 1": ["O -1.479 -0.110 -1.282", "Si -1.846 0.045 0.285", "O -3.471 0.080 0.502", "O -1.400 -1.151 1.274", "Si -1.427 2.508 0.730", "Cl 2.880 0.816 1.842", "Cl 0.781 1.068 1.245", "O 0.855 -2.499 1.058", "O 0.916 0.167 -2.294", "O 2.618 -1.376 -0.764", "H -0.544 0.011 -1.641", "H -3.994 0.745 0.029", "H -0.520 -1.623 1.174", "H -1.474 2.957 2.138", "H -2.771 2.745 0.120", "H -0.466 3.286 -0.079", "H 0.656 -3.407 0.784", "H 1.487 -2.157 0.383", "H 1.569 -0.353 -1.768", "H 1.218 1.086 -2.235", "H 3.237 -0.846 -0.235", "H 3.176 -1.991 -1.266"], "the products' complex": ["O -0.259 -2.375 0.086", "Si 0.473 -1.261 -0.808", "O 1.191 -0.190 0.168", "O -0.589 -0.475 -1.768", "Si -0.244 -3.580 1.222", "Cl 2.510 2.278 -0.944", "Cl 1.872 -2.199 -2.011", "O -1.768 2.013 -1.382", "O -0.127 3.043 0.257", "O -0.208 1.260 2.091", "H 0.296 1.451 2.898", "H 1.684 0.592 -0.218", "H -1.034 -0.945 -2.493", "H 0.720 -4.626 0.809", "H 0.153 -3.009 2.529", "H -1.611 -4.137 1.295", "H -0.815 2.677 -0.432", "H -1.378 1.128 -1.567", "H 0.785 2.881 -0.154", "H -0.178 2.405 1.065", "H -1.798 2.469 -2.238", "H 0.324 0.599 1.594"]}, "run_times": ["search by a learned potential (OrbMol-v2) plus a model of solvation, 3 runs (11 to 22 atoms): 36 to 1,203 s each on 16 vCPUs (AMD EPYC, Intel Xeon).", "convergence of saddles, with the descents to their ends, by B3LYP-D4 in C-PCM water, in PySCF (22 atoms): 793 s on 8 vCPUs (AMD EPYC).", "relaxation of the lowest candidates by B3LYP-D4 in C-PCM water, in PySCF, 2 runs (22 atoms): 433 to 526 s each on 8 vCPUs (Intel Xeon).", "vibrations by B3LYP-D4 in C-PCM water, in PySCF, 3 runs (22 atoms): 582 to 962 s each on 16 vCPUs (AMD EPYC, Intel Xeon).", "relaxation of the lowest candidates by B3LYP-D4 in C-PCM water, in PySCF, 5 runs (2 to 11 atoms): 12 to 129 s each on 4 vCPUs (AMD EPYC).", "vibrations by B3LYP-D4 in C-PCM water, in PySCF, 5 runs (2 to 11 atoms): 7 to 167 s each on 4 vCPUs (AMD EPYC).", "search by a learned potential (OrbMol-v2) plus a model of solvation, 3 runs (2 to 8 atoms): 12 to 157 s each on 4 vCPUs (AMD EPYC, Intel Xeon).", "def2-TZVPD single points in PySCF, in four functionals in SMD water, and in ωB97M-V also in C-PCM and a vacuum, 8 runs (2 to 22 atoms): 25 to 815 s each on 4 vCPUs (AMD EPYC, Intel Xeon)."]}